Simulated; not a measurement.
{"step": "cyclo[C(CH2CH3)CH2CH2CHCHCH]* → cyclo[C(CH2CH3)CH2CHCHCHCH]* + H*", "face": "Ru(10-11)", "about": "Part of a network of reactions for the thermal atomic layer deposition of Ru on itself. The slab was cut from the crystal at rev-vdW-DF2's lattice (a = 2.711, c = 4.276 Å), and is 6.5 Å thick, with its lowest 50% of atoms held. In rev-vdW-DF2 its surface energy is 10% above that of the lowest face that was tried, (0001). In rev-vdW-DF2's tests of this slab with Cl, CO and an adatom, a finer k-mesh than the energies' moved an energy of adsorption by up to 0.02 eV (1.0%), a wider cell (where the site was the same) by 0.008 eV (0.4%), and more held layers by 0.09 eV (4.8%), where the percentages are of those energies' mean size.", "method": "Plane-wave PAW DFT in our DFT code. rev-vdW-DF2 made the structures and vibrations, from starts that learned potentials proposed, and r²SCAN+rVV10, optB88-vdW and RPBE are single points on those structures. optB88-vdW is close kin to rev-vdW-DF2, so their agreement shows little, and RPBE has no dispersion, so it binds large fragments too weakly. A star marks what is adsorbed. Each fragment is alone in its cell on a clean face, where a film that grows is crowded and rough. Energies are electronic, with no zero-point energy unless they say so. The slab is Ru56, with its lowest 28 atoms held, in a cell of 0.93 nm² by 22.5 Å, with a dipole correction. Its k-mesh is 2×2 shifted for structures and 3×3 for energies, which are extrapolated from a Gaussian smearing of 0.2 eV. Each energy had a search for lower electronic states. rev-vdW-DF2's also tested for a magnet, and the other methods have spin only where it found one. Wavenumbers are with the slab held still, so by the reduced mass the stretch of a bond to one of its atoms is too low, by up to about half where that atom is much the lighter. Reactants and products are each at their lowest found, and apart, from runs that aren't among those timed here. Free molecules and solids were relaxed in rev-vdW-DF2 too, in cells and meshes of their own, and each method has one cutoff for them and the slab. Atoms count as bonded within 1.22 times the sum of their covalent radii plus 0.1 Å, and hollows of different stacking aren't told apart.", "search": "The learned potential PET-MAD began 18 scans and 40 guesses with the bonds half made, and refined the lowest, which it also tried at 24 other places. Another learned potential climbed from 32 copies of the lowest tops. DFT tried 2 of the lowest paths, and a lower one may exist. Moves between sites and conformers are taken to be faster than the step. One calculator jumped between all these structures, which is the likely cause of any warning on its trajectory's energy.", "known_errors": ["Against 15 barriers of small molecules on Ru, Rh, Ir and NiAl, derived from measurements (three are those of functionals that match molecular beams, one of them RPBE), the mean absolute error was 0.41 eV (46% of the mean size) in rev-vdW-DF2, 0.50 (55%) in r²SCAN+rVV10, 0.35 (39%) in optB88-vdW and 0.16 (18%) in RPBE. On average rev-vdW-DF2 put the 7 from the gas 0.56 eV (77%) too low, the 5 splittings on the surface 0.29 eV (31%) too low and the 3 recombinations 0.28 eV (22%) too high. In rev-vdW-DF2, 29 differences between them of over 0.2 eV (0.87 on average) were 58% off, and 86% had the right sign. So rev-vdW-DF2 missed our pass mark (0.2 eV and 25%, with differences under 50% off and 85% right in sign). RPBE met it. Trends between faces are barely tested. No measured case had a halogen, a precursor or a large ligand, or was on Mo or a silicide.", "A random 162 steps were searched again on PET-MAD alone, about three times as hard and from another seed. In rev-vdW-DF2 its top was over 0.1 eV lower (about 14% of a typical barrier) in 24, and that much higher in 11. Only 10 of the lower ones were converged saddles that lead to the products, and those were at most 0.5 eV lower.", "As a test of the program alone, VASP made r²SCAN+rVV10 single points on the same structures for 1099 steps of smaller fragments without spin. Its barriers differed from our DFT code's by a mean 0.004 eV (0.6% of their mean size), and by at most 0.03."], "outcome": "The top is a saddle that was converged on DFT's forces, with a negative curvature along its mode. DFT relaxations from its two sides gave the structures before and after it. Those could stop at 0.05 eV/Å, so either may be a shelf and no true minimum.", "top_above_the_reactants_eV": {"rev-vdW-DF2": 0.01, "r²SCAN+rVV10": 0.0, "optB88-vdW": 0.01, "RPBE": 0.12, "range": "0.12 eV, of values near zero (0.01 eV without RPBE)"}, "top_above_the_free_molecule_eV": {"rev-vdW-DF2": -2.83, "r²SCAN+rVV10": -3.28, "optB88-vdW": -2.65, "RPBE": -0.69, "range": "2.59 eV, 110% of their mean size (0.63 eV without RPBE)", "signs": "agree"}, "reaction_energy_eV": {"rev-vdW-DF2": -0.65, "r²SCAN+rVV10": -0.77, "optB88-vdW": -0.61, "RPBE": -0.38, "range": "0.39 eV, 65% of their mean size (0.16 eV without RPBE)", "signs": "agree"}, "rates": {"about": "By transition-state theory, at kT/h over the highest in free energy of the top and the two sides, with no tunnelling, diffusion or count of equivalent paths. Where two fragments meet, a constant is per site, and is to be multiplied by both coverages. The adsorbate's atoms vibrate harmonically on a rigid slab, with imaginary modes and those under 50 cm⁻¹ raised to that, which understates the entropy of what is loosely bound.", "°C": [200, 300, 400], "forward": {"rev-vdW-DF2_zero_point_change_to_the_top_eV": -0.06, "rev-vdW-DF2_prefactor_over_the_top_at_300_°C_per_s": "5.1e+12", "log10_rate_constant_per_s": {"rev-vdW-DF2": [13.0, 13.1, 13.1], "r²SCAN+rVV10": [13.0, 13.1, 13.1], "optB88-vdW": [13.0, 13.1, 13.1], "RPBE": [12.1, 12.3, 12.4], "range": [0.9, 0.8, 0.7], "range_without_RPBE": [0.0, 0.0, 0.0]}}, "backward": {"rev-vdW-DF2_zero_point_change_to_the_top_eV": 0.02, "rev-vdW-DF2_prefactor_over_the_top_at_300_°C_per_s": "9.4e+12", "log10_rate_constant_per_s": {"rev-vdW-DF2": [5.4, 6.9, 7.9], "r²SCAN+rVV10": [4.1, 5.8, 7.0], "optB88-vdW": [5.8, 7.2, 8.1], "RPBE": [7.4, 8.4, 9.1], "range": [3.3, 2.6, 2.1], "range_without_RPBE": [1.7, 1.4, 1.1]}}, "from_the_gas": {"about": "Of an ideal gas that is trapped at every collision, and then either leaves or takes this step, on 15 sites a nm².", "collisions_per_site_and_s_at_10_Pa": [7800.0, 7100.0, 6500.0], "log10_chance_per_collision": {"rev-vdW-DF2": [0.0, 0.0, 0.0], "r²SCAN+rVV10": [0.0, 0.0, 0.0], "optB88-vdW": [0.0, 0.0, 0.0], "RPBE": [0.0, 0.0, -0.3], "range": [0.0, 0.0, 0.3], "range_without_RPBE": [0.0, 0.0, 0.0]}}}, "in_rev-vdW-DF2": {"apart": {"cyclo[C(CH2CH3)CH2CH2CHCHCH]*": "C to 1 Ru (×5); H to 1 Ru", "cyclo[C(CH2CH3)CH2CHCHCHCH]*": "C to 1 Ru (×4); C to 2 Ru", "H*": "H to 3 Ru"}, "along_the_path": {"before": {"eV_against_the_top_on_the_structures_mesh": -0.01, "parting_C15–H16_Å": 1.27, "bonded": "C to 1 Ru (×5); H to 1 Ru"}, "top": {"eV_against_the_top_on_the_structures_mesh": 0.0, "parting_C15–H16_Å": 1.39, "bonded": "C to 1 Ru (×5); H to 1 Ru"}, "after": {"eV_against_the_top_on_the_structures_mesh": -0.45, "parting_C15–H16_Å": 2.74, "bonded": "C to 1 Ru (×5); H to 2 Ru"}}, "at_the_top": {"bonds_to_the_slab_Å": {"C8–Ru(s)": [2.18], "C9–Ru(s)": [2.28], "C11–Ru(s)": [2.16], "C13–Ru(s)": [2.21], "C15–Ru(s)": [2.3], "H16–Ru(s)": [1.74]}, "own_bonds_Å": {"C1–C5": 1.52, "C5–C8": 1.52, "C8–C9": 1.44, "C9–C11": 1.46, "C11–C13": 1.46, "C13–C15": 1.46, "C15–H16": 1.39, "C8–C18": 1.52, "C15–C18": 1.52}, "bader_charge_e": -0.39, "bader_charges_e": {"C1": 0.01, "C5": 0.05, "C8": -0.1, "C9": -0.15, "C11": -0.11, "C13": -0.12, "C15": -0.07, "C18": 0.06}, "work_function_eV": {"clean": 5.2, "with_it": 4.01}, "d_band_centre_of_the_bonded_atoms_when_clean_eV": -1.38, "largest_move_of_a_slab_atom_Å": 0.15, "wavenumbers_cm-1": "485i 67 83 111 117 155 230 242 261 315 352 390 409 491 504 520 582 653 698 734 759 824 855 873 907 928 938 975 1028 1041 1063 1104 1113 1133 1182 1208 1237 1254 1286 1312 1341 1352 1356 1374 1389 1416 1425 1438 1701 2709 2835 2859 2873 2917 2947 2973 2975 2998 3007 3022", "structure_Å": "C1 0.00 0.00 3.15; H2 0.15 -1.03 3.51; H3 0.58 0.12 2.22; H4 0.42 0.69 3.90; C5 -1.48 0.27 2.91; H6 -1.91 -0.56 2.29; H7 -2.02 0.19 3.88; C8 -1.84 1.61 2.28; C9 -3.23 1.77 1.94; H10 -3.90 0.91 2.11; C11 -3.87 3.08 1.87; H12 -4.90 3.15 2.25; C13 -3.03 4.27 2.04; H14 -3.55 5.19 2.33; C15 -1.62 4.15 2.39; H16 -0.70 4.35 1.36; H17 -1.24 5.00 2.97; C18 -1.14 2.80 2.91; H19 -0.05 2.72 2.78; H20 -1.33 2.78 4.01; Ru(s) -1.89 1.65 0.10; Ru(s) -4.17 3.08 -0.27; Ru(s) -1.92 4.49 0.14"}}, "notes": ["No barrier was sought between the gas and its adsorbed state."], "run_times": ["a search for a fragment's poses with the learned potential PET-MAD (76 atoms): 362 s on 16 vCPUs (AMD EPYC).", "a search for a step's saddles with the learned potential PET-MAD (76 atoms): 893 s on 16 vCPUs (AMD EPYC).", "rev-vdW-DF2 search for a saddle and its ends in our DFT code, with the learned potential PET-MAD choosing the steps (76 atoms): 503 s on 16 vCPUs (AMD EPYC).", "rev-vdW-DF2 relaxation of a slab in our DFT code (56 atoms): 27 s on 16 vCPUs (AMD EPYC).", "rev-vdW-DF2 single point on a slab in our DFT code, with a search for lower electronic states, 3 runs (56 to 76 atoms): 19 to 735 s each on 16 vCPUs (AMD EPYC, Intel Xeon).", "r²SCAN+rVV10 single point on a slab in our DFT code, with a search for lower electronic states, 2 runs (56 to 76 atoms): 134 to 438 s each on 16 vCPUs (AMD EPYC, Intel Xeon).", "optB88-vdW single point on a slab in our DFT code, with a search for lower electronic states, 2 runs (56 to 76 atoms): 45 to 109 s each on 16 vCPUs (AMD EPYC, Intel Xeon).", "RPBE single point on a slab in our DFT code, with a search for lower electronic states, 2 runs (56 to 76 atoms): 58 to 65 s each on 16 vCPUs (Intel Xeon).", "searches for saddles and their ends with a learned potential, and not DFT (76 atoms): 18 s on one shared H100.", "rev-vdW-DF2 force constants of an adsorbate by finite differences in our DFT code, 4 runs (76 atoms): 305 to 658 s each on 16 vCPUs (AMD EPYC)."]}